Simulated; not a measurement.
{"series": "Capture at the (+3/+2) level of Si_Hf in monoclinic HfO₂, alone and with a neighbouring defect", "what_changes": "the neighbour", "about": "These values are gathered from the members' own records, and the series may have further members that aren't given here. A pair of members is compared in the methods that have both. The methods disagree on it if two put it in opposite orders, each by more than any stated margin, and it's otherwise too close to tell if one is within that margin. Signs are counted likewise. A percentage is null where the mean size is within the margin. Agreement between methods doesn't show that they're right.", "quantities": [{"quantity": "the level above the valence band, in eV", "methods_and_checks": ["DFT, in supercells of 120 to 224 sites, with the screened hybrid HSE06, r²SCAN with 1/ε∞ of exact exchange (DD-r²SCAN), the middle-range hybrid HISS and plain r²SCAN. Each has its own band edges and its own curves, along the line between the two charges' minima. A small v is a vacancy. HSE06's levels passed their lab check, missing 55 measured ones, mostly in Si, Ge and GaN, by 0.13 eV on average (10% of the gap), while HISS's and r²SCAN's failed it. HSE06's differences within a host missed by 0.14 eV, nearly their own mean size, its only three in oxides were about 0.4 eV too shallow, and no gate oxide or silicon nitride was checked."], "members": [{"member": "C_O–Si_Hf", "note": "It lies on site 2 of O's 2 kinds (3 Hf at a mean 2.08 Å in the crystal). Its own record has further notes. In C_O–Si_Hf(+3), C has left its site. In C_O–Si_Hf(+2), C has left its site.", "HSE06": 2.67, "DD-r²SCAN": 3.18, "HISS": 3.29, "r²SCAN": 1.9}, {"member": "S_O–Si_Hf", "note": "It lies on site 2 of O's 2 kinds (3 Hf at a mean 2.08 Å in the crystal). +3 is never the stable charge. +2 is never the stable charge. Its own record has further notes. In S_O–Si_Hf(+3), S has left its site. In S_O–Si_Hf(+2), S has left its site.", "HSE06": 1.07, "DD-r²SCAN": 1.46, "HISS": 1.49, "r²SCAN": 0.39}, {"member": "Si_Hf–Cu_i", "HSE06": 0.65, "DD-r²SCAN": 0.96, "HISS": 0.93, "r²SCAN": 0.35}, {"member": "Si_Hf–W_Hf", "note": "Its own record has further notes. It's outside the gap in r²SCAN. The search for starts, in HSE06 or r²SCAN, met a state well under its own lowest Si_Hf–W_Hf(+3), at this charge or another, in which the host had rearranged further or another defect had formed. That state wasn't taken as a start.", "HSE06": 0.23, "DD-r²SCAN": 0.69, "HISS": 0.65, "r²SCAN": -0.37}], "agreement": {"margin": 0.03, "all methods": {"on_each_member's_sign": {"agree": 3, "disagree": 1}, "on_each_pair's_order": {"agree": 6, "disagree": 0}}, "DD-r²SCAN against HSE06": {"on_each_member's_sign": {"agree": 4, "disagree": 0}, "on_each_pair's_order": {"agree": 6, "disagree": 0}, "mean_difference": 0.417, "mean_absolute_difference_as_percent_of_the_mean_size": 36.1, "mean_absolute_difference_in_changes_between_members_as_percent_of_their_mean_size": 8.7}, "HISS against HSE06": {"on_each_member's_sign": {"agree": 4, "disagree": 0}, "on_each_pair's_order": {"agree": 6, "disagree": 0}, "mean_difference": 0.435, "mean_absolute_difference_as_percent_of_the_mean_size": 37.7, "mean_absolute_difference_in_changes_between_members_as_percent_of_their_mean_size": 13.2}, "r²SCAN against HSE06": {"on_each_member's_sign": {"agree": 3, "disagree": 1}, "on_each_pair's_order": {"agree": 6, "disagree": 0}, "mean_difference": -0.588, "mean_absolute_difference_as_percent_of_the_mean_size": 50.9, "mean_absolute_difference_in_changes_between_members_as_percent_of_their_mean_size": 19.3}}}, {"quantity": "the mean of the two charges' relaxation energies, in eV", "methods_and_checks": ["DFT, in supercells of 120 to 224 sites, with the screened hybrid HSE06, r²SCAN with 1/ε∞ of exact exchange (DD-r²SCAN), the middle-range hybrid HISS and plain r²SCAN. Each has its own band edges and its own curves, along the line between the two charges' minima. A small v is a vacancy. These missed their lab check: 20 in HSE06, mostly in GaN, were too large by 0.17 eV on average (53% of their mean), as an offset and not a factor, though changes within a host were good to 28%."], "members": [{"member": "C_O–Si_Hf", "note": "It lies on site 2 of O's 2 kinds (3 Hf at a mean 2.08 Å in the crystal). Its own record has further notes. In C_O–Si_Hf(+3), C has left its site. In C_O–Si_Hf(+2), C has left its site.", "HSE06": 1.43, "DD-r²SCAN": 1.48, "HISS": 1.56, "r²SCAN": 1.34}, {"member": "S_O–Si_Hf", "note": "It lies on site 2 of O's 2 kinds (3 Hf at a mean 2.08 Å in the crystal). +3 is never the stable charge. +2 is never the stable charge. Its own record has further notes. In S_O–Si_Hf(+3), S has left its site. In S_O–Si_Hf(+2), S has left its site. r²SCAN's rests on an extended curve.", "HSE06": 1.34, "HISS": 1.49, "r²SCAN": 1.16}, {"member": "Si_Hf–Cu_i", "HSE06": 1.17, "DD-r²SCAN": 1.21, "HISS": 1.31, "r²SCAN": 0.96}, {"member": "Si_Hf–W_Hf", "note": "Its own record has further notes. HSE06's, DD-r²SCAN's and r²SCAN's rest on an extended curve.", "HSE06": 1.31, "DD-r²SCAN": 1.36, "HISS": 1.44}]}, {"quantity": "the classical barrier to capturing an electron, in eV, where the level is in the gap and the curves give one under 2.5", "methods_and_checks": ["DFT, in supercells of 120 to 224 sites, with the screened hybrid HSE06, r²SCAN with 1/ε∞ of exact exchange (DD-r²SCAN), the middle-range hybrid HISS and plain r²SCAN. Each has its own band edges and its own curves, along the line between the two charges' minima. A small v is a vacancy. These missed their lab check: half of 16 in HSE06 were 0.12 to 2.3 eV where the measured activation energy is under 0.09, so a high one doesn't show that the real capture is slow."], "members": [{"member": "C_O–Si_Hf", "note": "It lies on site 2 of O's 2 kinds (3 Hf at a mean 2.08 Å in the crystal). Its own record has further notes. In C_O–Si_Hf(+3), C has left its site. In C_O–Si_Hf(+2), C has left its site."}, {"member": "S_O–Si_Hf", "note": "It lies on site 2 of O's 2 kinds (3 Hf at a mean 2.08 Å in the crystal). +3 is never the stable charge. +2 is never the stable charge. Its own record has further notes. In S_O–Si_Hf(+3), S has left its site. In S_O–Si_Hf(+2), S has left its site. HSE06's, HISS's and r²SCAN's rest on an extended curve."}, {"member": "Si_Hf–Cu_i", "note": "HSE06's is over 2.5."}, {"member": "Si_Hf–W_Hf", "note": "Its own record has further notes. HSE06's rests on an extended curve."}]}, {"quantity": "the classical barrier to capturing a hole, in eV, where the level is in the gap and the curves give one under 2.5", "methods_and_checks": ["DFT, in supercells of 120 to 224 sites, with the screened hybrid HSE06, r²SCAN with 1/ε∞ of exact exchange (DD-r²SCAN), the middle-range hybrid HISS and plain r²SCAN. Each has its own band edges and its own curves, along the line between the two charges' minima. A small v is a vacancy. These missed their lab check: half of 16 in HSE06 were 0.12 to 2.3 eV where the measured activation energy is under 0.09, so a high one doesn't show that the real capture is slow."], "members": [{"member": "C_O–Si_Hf", "note": "It lies on site 2 of O's 2 kinds (3 Hf at a mean 2.08 Å in the crystal). Its own record has further notes. In C_O–Si_Hf(+3), C has left its site. In C_O–Si_Hf(+2), C has left its site.", "r²SCAN": 0.05}, {"member": "S_O–Si_Hf", "note": "It lies on site 2 of O's 2 kinds (3 Hf at a mean 2.08 Å in the crystal). +3 is never the stable charge. +2 is never the stable charge. Its own record has further notes. In S_O–Si_Hf(+3), S has left its site. In S_O–Si_Hf(+2), S has left its site.", "HSE06": 0.0, "DD-r²SCAN": 0.02, "HISS": 0.01}, {"member": "Si_Hf–Cu_i", "HSE06": 0.05, "DD-r²SCAN": 0.01, "HISS": 0.02, "r²SCAN": 0.09}, {"member": "Si_Hf–W_Hf", "note": "Its own record has further notes. DD-r²SCAN's rests on an extended curve.", "DD-r²SCAN": 0.07}]}]}